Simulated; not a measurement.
{"formula": "PbZrO4", "space_group": "I4_1md", "property": "phonon spectrum", "method": {"name": "harmonic phonons by finite displacements in r²SCAN", "program": "The DFT code for the forces and phonopy 4.13 for the interpolation, with our own scripts for the force constants and sums", "known_error": "In our tests of r²SCAN on insulators without moments, the highest optical frequency at Γ, without any longitudinal shift, was typically 1.3% from the measured one (91 crystals) and the entropy at 298 K 1.2% (62), with nine in ten within about 6 and 4%, but one soft polar mode was 30% too low."}, "notes": ["The force constants are from frozen waves at 4 distinct wavevectors, on a superlattice that is at least 11 Å across.", "The LO–TO splitting is from Born charges and ε∞ found by perturbation theory with r²SCAN.", "The sums over the modes are given whether or not the crystal survives to each temperature, and leave out anharmonicity and thermal expansion.", "An instability between the calculated wavevectors could be missed, as could a weak one to a uniform strain.", "The Debye temperature is that of a Debye spectrum with the same mean frequency, and can lie far from the usual one, which rests on the sound waves.", "The dispersion's lines are in the reciprocal axes of the conventional cell, and run from Γ up to the wave that doubles the primitive cell. A point with * is interpolated, which is least sure for the lowest branches, and can make a real mode imaginary. At ζ = 0 the longitudinal modes have their shift for that direction.", "Wavevectors q are in the reciprocal axes of the conventional cell.", "The vibrations are calculated without spin–orbit coupling, which can shift them with such heavy atoms.", "The remaining notes are on the crystal's structure and ground state.", "The gap in r²SCAN is typically 20 to 30% too narrow, by our tests."], "structure": {"cell": {"a": 6.94, "c": 6.709}, "sites": [["Pb", "4a", 0, 0, 0], ["Zr", "4a", 0, 0, 0.4937], ["O", "8b", 0, 0.3033, 0.5061], ["O", "8b", 0, 0.3074, 0.9905]], "relaxed_in": "r²SCAN", "starting_structure": "a calculated one from the Alexandria database"}, "values": {"has_imaginary_modes": false, "highest_frequency_cm-1": 730, "optical_frequencies_at_gamma_cm-1": [53, 53, 102, 105, 163, 163, 176, 176, 206, 206, 206, 208, 254, 254, 256, 262, 318, 341, 376, 376, 404, 420, 442, 442, 444, 446, 446, 509, 509, 550, 604, 624, 730], "frequencies_at_zone_boundary_cm-1": {"q = (0, 0, 1)": [50, 50, 82, 82, 84, 84, 150, 150, 191, 191, 221, 221, 234, 234, 249, 249, 250, 250, 314, 314, 381, 381, 386, 386, 419, 419, 446, 446, 505, 505, 514, 514, 595, 595, 705, 705], "q = (1/2, 0, 1/2)": [56, 61, 96, 107, 115, 134, 145, 160, 164, 186, 189, 196, 217, 221, 227, 229, 234, 260, 282, 306, 336, 350, 381, 415, 421, 435, 449, 454, 481, 515, 519, 557, 598, 618, 674, 712], "q = (1/2, 1/2, 0)": [72, 72, 83, 83, 112, 112, 136, 136, 173, 173, 197, 197, 206, 206, 233, 233, 283, 283, 311, 311, 345, 345, 400, 400, 426, 426, 429, 429, 503, 503, 561, 561, 586, 586, 705, 705]}, "dispersion_cm-1": {"(ζ, 0, 0)": {"ζ = 0": [0, 0, 0, 53, 55, 102, 105, 163, 166, 176, 193, 206, 206, 208, 245, 254, 256, 262, 301, 318, 341, 376, 379, 404, 420, 442, 444, 444, 446, 490, 509, 550, 604, 624, 667, 730], "ζ = 1/2*": [41, 60, 75, 77, 94, 114, 144, 149, 157, 172, 195, 205, 220, 224, 239, 251, 256, 275, 310, 328, 332, 379, 380, 400, 406, 434, 434, 445, 475, 515, 516, 563, 587, 606, 687, 721], "ζ = 1": [50, 50, 82, 82, 84, 84, 150, 150, 191, 191, 221, 221, 234, 234, 249, 249, 250, 250, 314, 314, 381, 381, 386, 386, 419, 419, 446, 446, 505, 505, 514, 514, 595, 595, 705, 705]}, "(ζ, ζ, 0)": {"ζ = 0": [0, 0, 0, 53, 55, 102, 105, 163, 166, 176, 193, 206, 206, 208, 245, 254, 256, 262, 301, 318, 341, 376, 379, 404, 420, 442, 444, 444, 446, 490, 509, 550, 604, 624, 667, 730], "ζ = 1/4*": [48, 63, 65, 82, 93, 98, 125, 140, 147, 182, 197, 204, 215, 221, 227, 233, 273, 277, 302, 324, 332, 366, 385, 401, 405, 432, 438, 453, 465, 520, 528, 544, 598, 608, 679, 725], "ζ = 1/2": [72, 72, 83, 83, 112, 112, 136, 136, 173, 173, 197, 197, 206, 206, 233, 233, 283, 283, 311, 311, 345, 345, 400, 400, 426, 426, 429, 429, 503, 503, 561, 561, 586, 586, 705, 705]}, "(0, 0, ζ)": {"ζ = 0": [0, 0, 0, 53, 53, 102, 105, 163, 163, 176, 176, 206, 206, 206, 208, 254, 254, 256, 262, 341, 376, 376, 404, 420, 442, 442, 444, 446, 446, 509, 509, 547, 600, 604, 652, 730], "ζ = 1/2*": [55, 55, 64, 64, 143, 151, 154, 155, 155, 182, 182, 210, 218, 218, 224, 224, 225, 270, 270, 317, 374, 374, 395, 403, 418, 418, 453, 453, 486, 513, 513, 526, 598, 610, 670, 719], "ζ = 1": [50, 50, 82, 82, 84, 84, 150, 150, 191, 191, 221, 221, 234, 234, 249, 249, 250, 250, 314, 314, 381, 381, 386, 386, 419, 419, 446, 446, 505, 505, 514, 514, 595, 595, 705, 705]}}, "density_of_states": {"bin_width_cm-1": 40, "percent_of_modes": [0, 7, 7, 9, 8, 12, 8, 4, 4, 6, 8, 6, 5, 4, 3, 3, 1, 4, 1]}, "mean_frequency_cm-1": 319, "mean_frequency_by_element_cm-1": {"Pb": 135, "Zr": 200, "O": 395}, "debye_temperature_of_the_mean_frequency_K": 612, "widest_gap_cm-1": 28, "branch_groups": [{"branches": 32, "range_cm-1": [0, 566], "kinetic_energy_percent": {"O": 63, "Pb": 19, "Zr": 18}}, {"branches": 2, "range_cm-1": [585, 624], "kinetic_energy_percent": {"O": 96}}, {"branches": 2, "range_cm-1": [652, 730], "kinetic_energy_percent": {"O": 97}}], "zero_point_energy_meV_per_atom": 59.4, "vibrational_free_energy_meV_per_atom": {"50 K": 59, "100 K": 57, "200 K": 46, "298 K": 28, "600 K": -67, "1000 K": -249}, "vibrational_entropy_J_per_K_mol_atoms": {"50 K": 1.7, "100 K": 5.9, "200 K": 14.6, "298 K": 21.9, "600 K": 37.3, "1000 K": 49.6}, "isochoric_heat_capacity_J_per_K_mol_atoms": {"50 K": 3.6, "100 K": 9.0, "200 K": 16.3, "298 K": 20.0, "600 K": 23.4, "1000 K": 24.4}, "isochoric_specific_heat_at_298_K_J_per_g_K": 0.331, "mean_on_site_force_constant_N_per_m": {"Pb": 321, "Zr": 277, "O": 172}, "rms_displacement_along_one_axis_at_298_K_Å": {"Pb": 0.067, "Zr": 0.072, "O": 0.087}, "rms_displacement_along_one_axis_at_0_K_Å": {"Pb": 0.028, "Zr": 0.035, "O": 0.058}, "rms_displacement_by_axis_at_298_K_Å": {"Pb": {"c": 0.057, "perpendicular to c": 0.071}, "Zr": {"c": 0.06, "perpendicular to c": 0.077}, "O": {"c": 0.075, "perpendicular to c": 0.092}}}, "ground_state": {"method": "r²SCAN", "program": "dft", "energy_above_hull_meV_per_atom": 67, "magnetic_order": "none"}, "notes_on_the_results": {"notes": ["The optical frequencies at Γ are without the shift of the longitudinal modes, which takes none above the highest.", "The zone's boundary is listed only where a wave doubles the cell. The softest mode there has 68% of its kinetic energy on Pb and 26% on Zr, and moves the atoms mostly perpendicular to c.", "The remaining notes are on the crystal's structure and ground state.", "Another structure of this formula, one built by analogy with a form of ZrGeO₄, in space group I4_1/a, lies 20 meV per atom below the crystal."]}, "run_times": {"this_property": ["r²SCAN single point (12 atoms, 6×6×6 k-mesh): 17 s on 4 vCPUs (AMD EPYC).", "r²SCAN single point, 49 runs: from 8 s (12 atoms, 6×6×6 k-mesh) to 23 s (24 atoms, 108 k-points) on 16 vCPUs (AMD EPYC), summing to 14 min.", "r²SCAN DFPT permittivity and Born charges with their ground state (12 atoms, 192 k-points, further k-points of its own for the field's response): 20 s on 16 vCPUs (AMD EPYC).", "phonopy, phonon spectrum and thermal properties from given force constants (12 atoms): 5 s on 4 vCPUs (Intel Xeon).", "phonopy, phonon density of states from given force constants (12 atoms): 2 s on 4 vCPUs (Intel Xeon).", "phonopy, phonon dispersion from given force constants (12 atoms): 2 s on 4 vCPUs (Intel Xeon).", "Together these used 3.8 vCPU-hours."]}}